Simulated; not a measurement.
{"formula": "SrCaPd2Al4", "space_group": "Amm2", "property": "orbital make-up of the electronic states", "method": {"name": "r²SCAN, with Löwdin's projections of the states", "program": "our DFT code", "known_error": "In our tests on 61 crystals, our DFT code and VASP agreed within 0.05 eV on a centre and 1 point on a share nine times in ten, but another choice of orbitals often changes a share by 10 to 60% of itself, and typically moves a centre by 0.1 eV, or by 0.3 for an early metal's d and 0.7 for a metal's p."}, "notes": ["Our DFT code projects the states on free atoms' orbitals, made orthogonal by Löwdin's method, and our own script averages over energy, so counts and shares are approximate.", "A shell's centre is the mean energy of the middle 80% of its filled states, over all its element's atoms, and its marks are the means around their 10% and 90% points. Its count includes its share of the bonds, so a formally empty shell has one too.", "Energies are from the Fermi level, and states are counted down to −12 eV, or −17 for Al 3p. A shell may have gaps between its marks, so its centre is a mean and needn't be a level. Weight in a distant band can pull a mark far out, and the centre too.", "Densities of states are of both spins, and are converged to about 5%, except beside narrow peaks and in dips. Those at the Fermi level are averaged over about 0.1 eV, so beside a steep edge they take in its tail.", "The rest of the states lies in shells that aren't named, such as most elements' outer s, or in no orbital, as between the atoms. Most metals' empty p shells aren't projected on, so their neighbours' counts and shares take in part of that weight.", "The empty d shells of Sr and Ca are projected on for the shares, and not for the counts.", "The d shells of Sr and Ca are wide enough to take in part of the neighbours' states, so their weight at the Fermi level can be too high."], "values": {"filled_shells": {"Pd 4d": {"electrons_per_atom": 9.4, "centre_eV": -3.94, "lower_mark_eV": -5.2, "upper_mark_eV": -2.7}, "Al 3p": {"electrons_per_atom": 2.5, "centre_eV": -2.63, "lower_mark_eV": -6.2, "upper_mark_eV": -0.5}}, "states_at_the_fermi_level_per_eV_per_atom": 0.41, "mean_states_per_eV_per_atom_in_ranges_from_the_fermi_level": {"−1.5 to 0 eV": 0.47, "−0.3 to 0 eV": 0.39, "0 to 0.3 eV": 0.4, "0 to 1.5 eV": 0.32}, "shares_at_the_fermi_level_percent": {"Al 3p": 52, "Sr 4d": 14, "Ca 3d": 11, "Pd 4d": 8, "the rest": 15}, "states_at_the_fermi_level_per_eV_per_atom_of_its_element": {"Sr 4d": 0.45, "Ca 3d": 0.35, "Pd 4d": 0.13, "Al 3p": 0.43}}, "structure": {"cell": {"a": 7.379, "b": 4.231, "c": 10.954}, "sites": [["Sr", "2a", 0, 0, 0], ["Ca", "2b", 0.5, 0, 0.0995], ["Pd", "2a", 0, 0, 0.2722], ["Pd", "2b", 0.5, 0, 0.8285], ["Al", "4c", 0.1934, 0, 0.7234], ["Al", "4c", 0.3132, 0, 0.3729]], "relaxed_in": "r²SCAN", "starting_structure": "a calculated one from the Open Quantum Materials Database"}, "ground_state": {"method": "r²SCAN", "program": "our DFT code", "energy_above_hull_meV_per_atom": 12, "magnetic_order": "none"}, "notes_on_the_results": {"notes": ["Within 1.5 eV of the Fermi level the density of states, per eV and atom and averaged over about 0.1 eV, is highest (0.61) at −1.05 eV. It stays above half of that from −2.38 to +0.83 eV, which reaches beyond those 1.5 eV. Within 1.5 eV of the Fermi level it is lowest (0.21) at +1.20 eV."]}, "run_times": {"this_property": ["Our DFT code, r²SCAN single point with density of states, 2 runs (8 atoms, 405 k-points, 2,601-point k-mesh for the density of states): 37 to 41 s each on 16 vCPUs (AMD EPYC).", "Of these, the runs added for the analysis of the shells (methods run: r²SCAN) used 9.9 vCPU-minutes.", "Of these, the runs added for the analysis of the Fermi level (methods run: r²SCAN) used 11 vCPU-minutes.", "A calculation may also rest on runs that weren't added for it."]}}